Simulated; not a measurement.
{"title": "On fluorinated rutile SnO₂(110), with 9.3 F per nm², one Sn atom takes 2 NH₂ in exchange for the surface's halide", "sort": "ligand exchange", "process": "A model of a step in thermal atomic layer etching. Materials and reagents are varied systematically, so this pair needn't be a known or workable etch.", "surface": "fluorinated rutile SnO₂(110), with 9.3 F per nm². The reacting atom is one of the top Sn atoms, chosen for its bonds to F. It starts with 5 O and 1 F as neighbours, of which 1 F is terminal.", "notation": "Each energy is that of its equation's right side less the left, so it's negative where energy is released. What isn't in square brackets is a gas.", "series": [{"series": "On fluorides and fluorinated surfaces, a metal atom takes 2 NH₂ in exchange for the surface's halide", "what_changes": "the surface", "here": "fluorinated rutile SnO₂(110), with 9.3 F per nm²"}, {"series": "On fluorinated rutile SnO₂(110), with 9.3 F per nm², one Sn atom takes 2 of an anionic ligand in exchange for the surface's halide", "what_changes": "the ligand", "here": "NH₂"}, {"series": "On fluorinated rutile SnO₂(110), with 9.3 F per nm², one Sn atom takes one NH₂ after another", "what_changes": "their number", "here": 2}], "method": {"slab": "The slab was cut from the bulk crystal, with 4 trilayers, of which the lowest 2 are held. Some of the top layer's O were each exchanged for two F, at places that were sought with the learned potential PET-MAD and ranked in r²SCAN+rVV10. Its back has the same ending, which is held too. For this record DFT relaxed all but the 78 held atoms of the slab's 156 (Sn₄₈O₈₄F₂₄), in a periodic cell of 11.71 by 11.71 Å at 70° (1.29 nm²) that is 35 Å high.", "dft": "Plane-wave PAW DFT in our DFT code, with a cutoff of 570 eV (around which the plane waves fade out), the Γ point alone, Gaussian smearing of 0.02 eV and a dipole correction. Each gas is one molecule in a box, at the same cutoff. Structures were converged on r²SCAN+rVV10's own forces, to 0.03 eV/Å unless a doubt says otherwise, by our optimiser, in which a learned potential only chooses the next point. Each energy is then a single point with a search for lower electronic states, magnetic ones included. The values in HSE06-D3(BJ), rev-vdW-DF2, RPBE and ωB97M-V are such single points on r²SCAN+rVV10's structures, and not those methods' own minima or saddles. RPBE has no dispersion term, so can put a state that dispersion binds, as it does a large adsorbed molecule, far too high.", "search": "Each changed surface was searched with the potential PET-MAD-S 1.6, learned from r²SCAN without spin, with D3(BJ) added, in 144 to 768 relaxations from random starts, short hot dynamics, ligands placed anew and hops of anions. Only forms in which every ligand is whole and bonded to the reacting atom, and no other metal atom has moved by over 1.6 Å, were counted. Those counts include a deeper search, from new starts and with more moves of anions, for the surface with 2 NH₂ on its Sn atom and 2 F fewer and the surface without its Sn atom and 4 F. The vacancy was also searched without the limit on moves, which gained 0.1 eV at most. More starts were then made from these states' forms and their relatives' (with other ligands, or more or fewer, on this slab or a like one), and most were first relaxed and ranked with a second learned potential. Such a start led DFT to the given form of [the surface with 2 NH₂ on its Sn atom and 2 F fewer]. This record's counts and times leave out that ranking, and the starts that weren't kept. Molecules' shapes and spins were searched with the learned potential OrbMol-v2. DFT relaxed the lowest one or few of each, and its own lowest is given. A lower form may exist."}, "known_errors": ["This sort missed our check against the temperatures at which chlorosilanes and TiCl₄ begin to etch fluoride powders, which tests only an order. Over 17 cases, the energy of an atom's whole removal from one flat face in r²SCAN+rVV10 put 28 of 38 like pairs (74%) in the measured order, where the mark was 75% and chance gives 50%. Those cases rest on seven slabs, and no other ligand or sort of surface was tested.", "A search with twice the effort and another seed led DFT to a form of one of the changed surfaces over 0.1 eV lower in 11 of 46 repeated cases (by up to 1.33 eV). Those repeats were made without any deeper search. On halides, slabs with 1.5 to 2.1 times the atoms changed 12 cases' energies by 0.076 eV on average (2.1% of their mean size), and by at most 0.22. VASP, on the same structures and where it found the same total moments, changed 26 cases' energies by 0.035 eV on average (1.3% of their mean size), and by at most 0.18. A finer k-mesh changed 24 cases' energies by 0.007 eV on average (0.2% of their mean size), and by at most 0.08.", "With two or more ligands on the atom, one search alone can miss a far lower form. ", "Molecules and crystals passed our check of the changes between like cases, against measured or tabulated enthalpies, which include the vibrations that these energies lack. r²SCAN+rVV10's mean errors, with their shares of the enthalpies' mean size, were 0.17 eV (5%) for 19 sublimations of halides, 0.10 eV (9%) for 13 gaseous dimers and adducts, 0.31 eV (33%) for 9 gas reactions that each exchange two to four F for Cl (half of it from InF₃ alone) and 0.33 eV (35%) for 4 reactions that form gaseous acetylacetonates. In the first two groups its values mostly lie above the enthalpies. On r²SCAN+rVV10's structures the four shares were 4, 8, 50 and 52% in HSE06-D3(BJ); 11, 10, 39 and 46% in rev-vdW-DF2; 43, 42, 41 and 53% in RPBE; 4, 5, 35 and 24% in ωB97M-V.", "Energies are electronic ones, extrapolated to no smearing, with no zero-point, thermal or entropy terms and no spin–orbit coupling. They hold for this slab and coverage, and the slab's size wasn't varied for this case.", "These are differences between minima. No barrier was calculated, nor any decomposition of the ligands, and each gas is the one written molecule, though some would condense or form larger ones."], "doubts": ["Binding on this face changes with the number of layers. On the bare slab, split water is bound about 0.1 eV (6%) more weakly than with five or six."], "values": [{"quantity": "energy to take up the last ligand from its acid", "definition": "[the surface with 1 NH₂ on its Sn atom and 1 F fewer] + NH₃ → [the surface with 2 NH₂ on its Sn atom and 2 F fewer] + HF", "eV": {"r²SCAN+rVV10": 1.95, "HSE06-D3(BJ)": 1.85, "rev-vdW-DF2": 1.56, "RPBE": 1.42}, "agreement": "The 3 methods with dispersion agree on the sign, and span 0.39 eV, or 20% of r²SCAN+rVV10's value. RPBE, without dispersion, has the same sign as r²SCAN+rVV10."}, {"quantity": "energy for the atom to leave with its ligands", "definition": "[the surface with 2 NH₂ on its Sn atom and 2 F fewer] → [the surface without its Sn atom and 4 F] + SnF₂(NH₂)₂", "eV": {"r²SCAN+rVV10": 4.45, "HSE06-D3(BJ)": 4.26, "rev-vdW-DF2": 3.59, "RPBE": 1.63, "ωB97M-V": 4.41}, "agreement": "The 4 methods with dispersion agree on the sign, and span 0.86 eV, or 19% of r²SCAN+rVV10's value. RPBE, without dispersion, has the same sign as r²SCAN+rVV10."}, {"quantity": "energy for the atom to leave as its plain halide", "definition": "[the starting surface] → [the surface without its Sn atom and 4 F] + SnF₄", "eV": {"r²SCAN+rVV10": 5.96, "HSE06-D3(BJ)": 5.73, "rev-vdW-DF2": 4.69, "RPBE": 2.67, "ωB97M-V": 5.98}, "agreement": "The 4 methods with dispersion agree on the sign, and span 1.29 eV, or 22% of r²SCAN+rVV10's value. RPBE, without dispersion, has the same sign as r²SCAN+rVV10."}, {"quantity": "energy of the whole removal from this site", "definition": "[the starting surface] + 2 NH₃ → [the surface without its Sn atom and 4 F] + SnF₂(NH₂)₂ + 2 HF", "eV": {"r²SCAN+rVV10": 6.76, "HSE06-D3(BJ)": 6.35, "rev-vdW-DF2": 5.38, "RPBE": 3.47, "ωB97M-V": 6.66}, "agreement": "The 4 methods with dispersion agree on the sign, and span 1.38 eV, or 20% of r²SCAN+rVV10's value. RPBE, without dispersion, has the same sign as r²SCAN+rVV10."}], "notes": ["In the search for the surface with 1 NH₂ on its Sn atom and 1 F fewer, the learned potential met a form 0.92 eV below its own lowest, in which a ligand was no longer bonded to the reacting atom, and which DFT didn't calculate. That form was passed over, so the state may be metastable.", "In the search for the surface with 2 NH₂ on its Sn atom and 2 F fewer, the learned potential met a form 2.56 eV below the given one, in which a ligand was no longer bonded to the reacting atom, and which DFT didn't calculate. That form was passed over, so the state may be metastable.", "With 2 NH₂, 1 of the surface's own O has changed site. That state's energy includes this, on which the methods can differ much."], "states": {"about": "All of these are r²SCAN+rVV10's, unless a key names another method. An atom's number is its place in the cell, and a bonded neighbour is any atom within about 1.3 times the sum of the covalent radii. A slab's gap and edges are those of the whole thin slab at its k-points, surface states and underside included, so they aren't the material's own. Where a molecule has no bound empty level, its LUMO is a state of its box. The dipole is the whole cell's, and is positive where its positive end is on top. Numbers differ from state to state. Positions are those of the reacting atom, its ligands and their bonded neighbours, or of the atoms around a vacancy, with the vacuum along +z.", "each": [{"state": "the starting surface", "formula": "Sn₄₈O₈₄F₂₄", "bonded_neighbours_Å": {"Sn139": "F151 1.90, O109 2.09, O123 2.09, O131 2.09, O127 2.09, O121 2.09"}, "bonds_that_tie_it_to_the_surface_Å": {"Sn139": [2.09, 2.09, 2.09, 2.09, 2.09]}, "bader_charges_e": {"Sn139": 2.65}, "gap_eV": {"r²SCAN+rVV10": 2.17, "HSE06-D3(BJ)": 3.29}, "band_edges_from_the_vacuum_eV": {"r²SCAN+rVV10": {"highest_filled": -9.93, "lowest_empty": -7.76}, "HSE06-D3(BJ)": {"highest_filled": -10.93, "lowest_empty": -7.64}}, "dipole_e_Å": -0.01, "positions_Å": "O109 7.16 0.92 16.07; O121 9.24 0.74 18.04; O123 6.62 -1.09 18.04; O127 5.08 1.10 18.04; O131 7.70 2.94 18.04; Sn139 7.16 0.92 18.15; F151 7.16 0.92 20.05"}, {"state": "the surface with 1 NH₂ on its Sn atom and 1 F fewer", "formula": "Sn₄₈NH₂O₈₄F₂₃", "bonded_neighbours_Å": {"Sn139": "N156 2.01, O131 2.11, O127 2.11, O123 2.12, O121 2.13, O109 2.13"}, "bonds_that_tie_it_to_the_surface_Å": {"Sn139": [2.11, 2.11, 2.12, 2.13, 2.13]}, "ligands'_bonds_to_metal_atoms_Å": ["NH₂: N156–Sn139 2.01"], "rise_from_its_starting_place_Å": 0.08, "bader_charges_e": {"Sn139": 2.49, "N156": -1.23, "sum over the ligands": -0.4}, "gap_eV": {"r²SCAN+rVV10": 0.5, "HSE06-D3(BJ)": 1.23}, "dipole_e_Å": 0.36}, {"state": "the surface with 2 NH₂ on its Sn atom and 2 F fewer", "formula": "Sn₄₈N₂H₄O₈₄F₂₂", "other_starts_relaxed_by_dft_lie_higher_by_eV": [0.23, 0.36], "bonded_neighbours_Å": {"Sn139": "N155 1.99, N158 2.32, O131 2.02, O127 2.17, O123 2.18"}, "bonds_that_tie_it_to_the_surface_Å": {"Sn139": [2.02, 2.17, 2.18]}, "ligands'_bonds_to_metal_atoms_Å": ["NH₂: N155–Sn139 1.99", "NH₂: N158–Sn139 2.32, N158–Sn144 2.15"], "rise_from_its_starting_place_Å": 1.02, "bader_charges_e": {"Sn139": 2.37, "N155": -1.22, "N158": -1.28, "sum over the ligands": -0.84}, "gap_eV": {"r²SCAN+rVV10": 1.63, "HSE06-D3(BJ)": 2.52}, "band_edges_from_the_vacuum_eV": {"r²SCAN+rVV10": {"highest_filled": -7.69, "lowest_empty": -6.06}, "HSE06-D3(BJ)": {"highest_filled": -8.42, "lowest_empty": -5.89}}, "dipole_e_Å": 1.23, "positions_Å": "O123 5.55 3.42 19.27; O127 5.15 1.07 18.19; O131 7.69 2.99 17.75; Sn139 6.96 1.75 19.17; Sn144 9.73 2.72 18.10; N155 6.97 0.41 20.64; H156 7.17 0.87 21.52; H157 6.07 -0.08 20.72; N158 8.87 2.72 20.07; H159 8.79 3.65 20.47; H160 9.37 2.13 20.73"}, {"state": "NH₃", "formula": "NH₃", "bonded_neighbours_Å": {"H1": "N2 1.01"}, "bader_charges_e": {"H1": 0.35, "N2": -1.05}}, {"state": "HF", "formula": "HF", "bonded_neighbours_Å": {"H1": "F2 0.92"}, "bader_charges_e": {"H1": 0.72, "F2": -0.72}}, {"state": "the surface without its Sn atom and 4 F", "formula": "Sn₄₇O₈₄F₂₀", "other_starts_relaxed_by_dft_lie_higher_by_eV": [0.21, 0.46], "bonded_neighbours_Å": {"O109": "Sn85 1.97, Sn90 1.98", "O121": "Sn135 1.94, Sn143 1.95", "O131": "Sn136 1.94, Sn143 1.95", "O123": "Sn139 1.95, Sn133 1.95", "O127": "Sn139 1.95, Sn134 1.95", "Sn139": "O123 1.95, O127 1.95, O110 2.01, O126 2.16, O129 2.16", "Sn143": "O131 1.95, O121 1.95, O111 2.01, O122 2.11, O132 2.11", "Sn133": "O123 1.95, O128 2.04, O117 2.05, O115 2.06, F144 2.09, F149 2.15"}, "gap_eV": {"r²SCAN+rVV10": 1.68, "HSE06-D3(BJ)": 2.74}, "dipole_e_Å": 1.01, "positions_Å": "O109 7.17 0.92 16.01; O121 9.44 0.78 18.42; O123 6.51 -1.29 18.44; O127 4.86 1.07 18.44; O131 7.81 3.11 18.42; Sn133 7.75 -2.73 18.02; Sn139 4.66 -0.83 18.03; Sn143 9.67 2.67 18.02"}, {"state": "SnF₂(NH₂)₂", "formula": "SnN₂H₄F₂", "other_starts_relaxed_by_dft_lie_higher_by_eV": [0.07], "bonded_neighbours_Å": {"Sn1": "F2 1.92, F3 1.92, N7 2.00, N4 2.00"}, "bader_charges_e": {"Sn1": 2.4, "F2": -0.73, "F3": -0.73, "N4": -1.24, "N7": -1.24}, "homo_lumo_gap_eV": {"r²SCAN+rVV10": 4.94, "HSE06-D3(BJ)": 5.92}, "positions_Å": "Sn1 8.59 8.12 8.33; F2 7.90 9.42 9.56; F3 9.72 7.03 9.43; N4 9.83 8.82 6.93; H5 9.46 9.63 6.44; H6 10.73 9.08 7.32; N7 6.96 7.23 7.60; H8 7.16 6.36 7.14; H9 6.27 7.05 8.33"}, {"state": "SnF₄", "formula": "SnF₄", "bonded_neighbours_Å": {"Sn1": "F5 1.88, F4 1.88, F2 1.88, F3 1.88"}, "bader_charges_e": {"Sn1": 2.72, "F5": -0.68}}]}, "run_times": ["r²SCAN+rVV10 relaxation in our DFT code, with the learned potential PET-MAD choosing the steps, 10 runs (151 to 160 atoms): 72 to 251 s each on 16 vCPUs (AMD EPYC, AMD EPYC 9755, Intel Xeon).", "r²SCAN+rVV10 single point in our DFT code, with a search for lower electronic states, 10 runs (151 to 160 atoms): 98 to 272 s each on 16 vCPUs (AMD EPYC, AMD EPYC 9755, Intel Xeon 6975P-C, Intel Xeon Platinum 8375C).", "search for low forms with the learned potential PET-MAD and D3(BJ), 7 runs (151 to 160 atoms): 1,553 to 5,797 s each on 16 vCPUs (AMD EPYC, Intel Xeon).", "search for low forms with the learned potential PET-MAD and D3(BJ) (156 atoms): 2,001 s on 32 vCPUs (Intel Xeon).", "rev-vdW-DF2 single point in our DFT code, with a search for lower electronic states, 5 runs (151 to 160 atoms): 67 to 261 s each on 16 vCPUs (AMD EPYC, AMD EPYC 9755, Intel Xeon).", "RPBE single point in our DFT code, with a search for lower electronic states, 5 runs (151 to 160 atoms): 55 to 320 s each on 16 vCPUs (AMD EPYC, AMD EPYC 9755, Intel Xeon).", "HSE06-D3(BJ) single point in our DFT code, with a search for lower electronic states (156 atoms): 15 s on one H200.", "ωB97M-V single point in our DFT code, with a search for lower electronic states (156 atoms): 35 s on one H200.", "HSE06-D3(BJ) single point in our DFT code, with a search for lower electronic states, 2 runs (158 to 160 atoms): 20 to 22 s each on one H100.", "ωB97M-V single point in our DFT code, with a search for lower electronic states (160 atoms): 40 s on one H100.", "search for a molecule's low forms with the learned potential OrbMol-v2, 4 runs (2 to 9 atoms): 13 to 22 s each on 8 vCPUs (AMD EPYC, Intel Xeon).", "r²SCAN+rVV10 relaxation of a molecule in our DFT code, with the learned potential OrbMol-v2 choosing the steps, 5 runs (2 to 9 atoms): 12 to 27 s each on 16 vCPUs (AMD EPYC, Intel Xeon).", "r²SCAN+rVV10 single point of a molecule in our DFT code, with a search for lower electronic states, 5 runs (2 to 9 atoms): 32 to 81 s each on 8 vCPUs (AMD EPYC, AMD EPYC 9755, Intel Xeon).", "rev-vdW-DF2 single point of a molecule in our DFT code, with a search for lower electronic states, 4 runs (2 to 9 atoms): 18 to 50 s each on 8 vCPUs (AMD EPYC, AMD EPYC 9755, Intel Xeon).", "RPBE single point of a molecule in our DFT code, with a search for lower electronic states, 4 runs (2 to 9 atoms): 9 to 29 s each on 8 vCPUs (AMD EPYC, AMD EPYC 9755, Intel Xeon).", "HSE06-D3(BJ) single point of a molecule in our DFT code, with a search for lower electronic states, 2 runs (2 to 4 atoms): 19 to 54 s each on 8 vCPUs (AMD EPYC, Intel Xeon).", "ωB97M-V single point of a molecule in our DFT code, with a search for lower electronic states, 2 runs (2 to 4 atoms): 66 to 191 s each on 8 vCPUs (AMD EPYC, Intel Xeon).", "HSE06-D3(BJ) single point in our DFT code, with a search for lower electronic states, 2 runs (151 atoms): 732 to 964 s each on 16 vCPUs (AMD EPYC, Intel Xeon).", "ωB97M-V single point in our DFT code, with a search for lower electronic states, 2 runs (151 atoms): 1,204 to 1,850 s each on 16 vCPUs (AMD EPYC, Intel Xeon).", "HSE06-D3(BJ) single point of a molecule in our DFT code, with a search for lower electronic states (9 atoms): 10 s on one H100.", "ωB97M-V single point of a molecule in our DFT code, with a search for lower electronic states (9 atoms): 17 s on one H100.", "HSE06-D3(BJ) single point of a molecule in our DFT code, with a search for lower electronic states (5 atoms): 10 s on one H200.", "ωB97M-V single point of a molecule in our DFT code, with a search for lower electronic states (5 atoms): 13 s on one H200."]}